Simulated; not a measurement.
{"formula": "Zr6SnBi2", "space_group": "P-62m", "property": "plasma frequency and Fermi velocity", "method": {"name": "r²SCAN", "program": "Our DFT code and BoltzTraP2 26.3.1", "known_error": "In our tests on 28 metals, its plasma frequencies missed the measured ones by 13% in the median and were mostly too high, most of all in the magnets Fe and FeSn, at 1.7 and 2.6 times the measured."}, "notes": ["BoltzTraP2 interpolated the bands from 108 irreducible k-points. The sums over the Fermi surface are at 300 K, without spin–orbit coupling. The plasma frequency is Drude's, unscreened. All electrons are taken to have one mean free path λ, which isn't calculated. Correlations that make electrons heavier are left out."], "structure": {"cell": {"a": 7.765, "c": 4.088}, "sites": [["Zr", "3f", 0.4008, 0, 0], ["Zr", "3g", 0.7494, 0, 0.5], ["Sn", "1a", 0, 0, 0], ["Bi", "2d", "1/3", "2/3", 0.5]], "relaxed_in": "r²SCAN", "starting_structure": "a calculated one from the Alexandria database"}, "values": {"plasma_frequency_eV": 1.62, "rms_fermi_velocity_1e5_m_per_s": 3.08, "resistivity_times_mean_free_path_1e-16_ohm_m2": 59.8, "lowest_plasma_frequency_eV": 1.6, "highest_plasma_frequency_eV": 1.66, "resistivity_times_mean_free_path_along_best_axis_1e-16_ohm_m2": 55.9, "resistivity_times_mean_free_path_along_worst_axis_1e-16_ohm_m2": 62.0}, "ground_state": {"method": "r²SCAN", "program": "our DFT code", "energy_above_hull_meV_per_atom": 9, "magnetic_order": "none"}, "repeats": [{"of": "a sum over the Fermi surface", "report": ["Fermi surface at 300 K, on the structure that our DFT code relaxed, by BoltzTraP2 on VASP's bands in r²SCAN without spin–orbit coupling.", "The plasma frequency is 1.60 eV in the ab plane and 1.66 along c, with a root mean square of 1.62. The root-mean-square velocity is 3.08 × 10⁵ m/s. On its own k-mesh and at 300 K, this sum has 0.25 states per eV and atom at the Fermi level.", "With one mean free path for all electrons, the resistivity times that path is 61.9 × 10⁻¹⁶ Ω m² in the ab plane and 55.9 along c, with a harmonic mean of 59.8.", "Each run chooses its own uniform k-mesh, which here has 1,296 points, so part of any difference from another run may be the mesh's."], "run_times": {"this_calculation": ["BoltzTraP2, band interpolation and Boltzmann transport, 2 runs (9 atoms): 3 s (7 bands, 49 irreducible k-points) and 3 s (6 bands, 108 irreducible k-points) on 4 vCPUs (AMD EPYC)."]}}], "notes_on_the_results": {"notes": ["The plasma frequency is 1.60 eV in the ab plane and 1.66 along c, with a root mean square of 1.62. On their own k-mesh, these sums have 0.25 states per eV and atom at the Fermi level.", "The resistivity times λ is 62.0 × 10⁻¹⁶ Ω m² in the ab plane and 55.9 along c, with a harmonic mean of 59.8."]}, "run_times": {"this_property": ["Our DFT code, r²SCAN single point with band energies (9 atoms, 250 k-points, bands at 49 k-points): 23 s on 4 vCPUs (AMD EPYC).", "Our DFT code, r²SCAN single point with band energies, 2 runs (9 atoms, 250 k-points): 11 s (bands at 108 k-points) and 20 s (bands at 320 k-points) on 16 vCPUs (AMD EPYC).", "BoltzTraP2, band interpolation and Boltzmann transport, 2 runs (9 atoms): 3 s (7 bands, 49 irreducible k-points) and 4 s (6 bands, 108 irreducible k-points) on 4 vCPUs (AMD EPYC).", "Together these used 10 vCPU-minutes."]}}